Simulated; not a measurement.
{"material": "amorphous Ba₀.₆Al₀.₄O₀.₇₃N₀.₃₁ on GaN", "family": "amorphous insulators on GaN and silicon carbide", "design": {"channel": "GaN", "host": "Ba", "guest": "Al", "share": 0.4, "nitrogen": 0.3}, "what": "one periodic stack of amorphous Ba₀.₆Al₀.₄O₀.₇₃N₀.₃₁ and GaN(0001), with two interfaces", "formula": "Al22Ba33Ga120H18N140O45", "method": "Quenched from the melt with the learned potential PET-MAD, and partly relaxed in r²SCAN with the channel's inner planes held. The barriers use this stack's line-up, HSE06 edges for the channel, and dielectric-dependent PBE0 edges for the vibrating glass. The channel is two mirrored halves, whose backs are capped with hydrogen and face each other across a gap.", "check_against_measurements": {"summary": "Barriers for holes were compared with 18 photoemission values from three groups, mostly of simple oxides on GaN. A change of insulator within one group's values was 0.63 eV off, against 1.03 eV for predicting no change, but among the metal oxides alone it was hardly better than predicting no change. Barriers for electrons failed the same check (1.6 eV off, no better than no change), and oxynitrides, the interface's own dipole and the other properties are unchecked.", "properties": {"barrier for holes": {"bar": "missed, with an error in a change of 0.63 eV, where 0.5 was allowed and predicting no change gives 1.03", "least_change_taken_as_resolved": "0.65 eV"}}, "failed": {"barrier for electrons": "an error in a change of 1.63 eV, against a bar of 0.50 and 1.60 for predicting no change"}}, "known_limit": "Against 12 measured cases on GaN and SiC, ten of this method's conduction edges were within about 0.8 eV, as often high as low. MgO's was about 3 eV too low, and that of an oxide of Al and Ti 1.5 eV too high. So a change in the barrier for electrons between insulators was no better than predicting none.", "caveats": ["By our own rule, a cell is partly crystallised if its cations' strongest Bragg peak is over half a perfect crystal's. Glassy ones have 0.15 to 0.4 of it, and some lie between.", "The hybrid's gaps of these glasses can miss those of real films by about 2 eV either way. Silica's is 9.9 eV against a measured 8.9 (Afanas'ev and Stesmans, 2000), and MgO's barriers on GaN are 2.3 eV for holes and 0.1 for electrons, against a measured 1.2 and 2.8 (Supardan and colleagues, 2019)."], "quench_ps": 13.8, "partly_crystallised": false, "strongest_bragg_peak_of_the_cations": 0.143, "barriers_ev": {"electrons": -0.647, "holes": 0.464}, "r2scan_gap_at_one_k_point_ev": 0.366, "largest_force_left_ev_angstrom": 0.223, "structure_from_learned_potential": {"lattice_angstrom": [[9.567, 5.524, 0.0], [-9.567, 5.524, 0.0], [0.0, 0.0, 53.827]], "sites_fractional": [["Ga", 0.9907, 0.5013, 0.5249], ["Ga", 0.1601, 0.8518, 0.5194], ["Ga", 0.0192, 0.0077, 0.5188], ["Ga", 0.155, 0.3291, 0.5199], ["Ga", 0.3235, 0.6666, 0.5238], ["Ga", 0.3165, 0.1496, 0.5205], ["Ga", 0.493, 0.4928, 0.5234], ["Ga", 0.6706, 0.8288, 0.5235], ["Ga", 0.5019, 0.9959, 0.5226], ["Ga", 0.6571, 0.3284, 0.5194], ["Ga", 0.8351, 0.6696, 0.521], ["Ga", 0.827, 0.1645, 0.5236], ["N", 0.1593, 0.6736, 0.5119], ["N", 0.3404, 0.9979, 0.508], ["N", 0.1698, 0.1766, 0.5063], ["N", 0.3263, 0.5008, 0.5114], ["N", 0.4977, 0.8262, 0.5108], ["N", 0.4862, 0.3248, 0.5096], ["N", 0.6614, 0.6591, 0.5102], ["N", 0.8405, 0.0034, 0.5109], ["N", 0.6646, 0.1628, 0.5091], ["N", 0.8274, 0.4976, 0.5096], ["N", 0.9926, 0.8331, 0.5063], ["N", 0.9904, 0.3349, 0.5099], ["Ga", 0.1655, 0.667, 0.4743], ["Ga", 0.3354, 0.0001, 0.4724], ["Ga", 0.1673, 0.1681, 0.4714], ["Ga", 0.3329, 0.5006, 0.4741], ["Ga", 0.4995, 0.8321, 0.4742], ["Ga", 0.4975, 0.3325, 0.4734], ["Ga", 0.6659, 0.6658, 0.4739], ["Ga", 0.8341, 0.0009, 0.474], ["Ga", 0.6667, 0.1655, 0.4732], ["Ga", 0.8336, 0.5, 0.4735], ["Ga", 0.9987, 0.8328, 0.4714], ["Ga", 0.9974, 0.3332, 0.4737], ["N", 0.0, 0.5, 0.4611], ["N", 0.1667, 0.8333, 0.4611], ["N", 0.0, 0.0, 0.4611], ["N", 0.1667, 0.3333, 0.4611], ["N", 0.3333, 0.6667, 0.4611], ["N", 0.3333, 0.1667, 0.4611], ["N", 0.5, 0.5, 0.4611], ["N", 0.6667, 0.8333, 0.4611], ["N", 0.5, 0.0, 0.4611], ["N", 0.6667, 0.3333, 0.4611], ["N", 0.8333, 0.6667, 0.4611], ["N", 0.8333, 0.1667, 0.4611], ["Ga", 0.0, 0.5, 0.4247], ["Ga", 0.1667, 0.8333, 0.4247], ["Ga", 0.0, 0.0, 0.4247], ["Ga", 0.1667, 0.3333, 0.4247], ["Ga", 0.3333, 0.6667, 0.4247], ["Ga", 0.3333, 0.1667, 0.4247], ["Ga", 0.5, 0.5, 0.4247], ["Ga", 0.6667, 0.8333, 0.4247], ["Ga", 0.5, 0.0, 0.4247], ["Ga", 0.6667, 0.3333, 0.4247], ["Ga", 0.8333, 0.6667, 0.4247], ["Ga", 0.8333, 0.1667, 0.4247], ["N", 0.1667, 0.6667, 0.4129], ["N", 0.3333, 1.0, 0.4129], ["N", 0.1667, 0.1667, 0.4129], ["N", 0.3333, 0.5, 0.4129], ["N", 0.5, 0.8333, 0.4129], ["N", 0.5, 0.3333, 0.4129], ["N", 0.6667, 0.6667, 0.4129], ["N", 0.8333, 1.0, 0.4129], ["N", 0.6667, 0.1667, 0.4129], ["N", 0.8333, 0.5, 0.4129], ["N", 0.0, 0.8333, 0.4129], ["N", 1.0, 0.3333, 0.4129], ["Ga", 0.1667, 0.6667, 0.3765], ["Ga", 0.3333, 1.0, 0.3765], ["Ga", 0.1667, 0.1667, 0.3765], ["Ga", 0.3333, 0.5, 0.3765], ["Ga", 0.5, 0.8333, 0.3765], ["Ga", 0.5, 0.3333, 0.3765], ["Ga", 0.6667, 0.6667, 0.3765], ["Ga", 0.8333, 1.0, 0.3765], ["Ga", 0.6667, 0.1667, 0.3765], ["Ga", 0.8333, 0.5, 0.3765], ["Ga", 0.0, 0.8333, 0.3765], ["Ga", 1.0, 0.3333, 0.3765], ["N", 0.0, 0.5, 0.3646], ["N", 0.1667, 0.8333, 0.3646], ["N", 0.0, 0.0, 0.3646], ["N", 0.1667, 0.3333, 0.3646], ["N", 0.3333, 0.6667, 0.3646], ["N", 0.3333, 0.1667, 0.3646], ["N", 0.5, 0.5, 0.3646], ["N", 0.6667, 0.8333, 0.3646], ["N", 0.5, 0.0, 0.3646], ["N", 0.6667, 0.3333, 0.3646], ["N", 0.8333, 0.6667, 0.3646], ["N", 0.8333, 0.1667, 0.3646], ["Ga", 0.0, 0.5, 0.3283], ["Ga", 0.1667, 0.8333, 0.3283], ["Ga", 0.0, 0.0, 0.3283], ["Ga", 0.1667, 0.3333, 0.3283], ["Ga", 0.3333, 0.6667, 0.3283], ["Ga", 0.3333, 0.1667, 0.3283], ["Ga", 0.5, 0.5, 0.3283], ["Ga", 0.6667, 0.8333, 0.3283], ["Ga", 0.5, 0.0, 0.3283], ["Ga", 0.6667, 0.3333, 0.3283], ["Ga", 0.8333, 0.6667, 0.3283], ["Ga", 0.8333, 0.1667, 0.3283], ["N", 0.1667, 0.6667, 0.3164], ["N", 0.3333, 1.0, 0.3164], ["N", 0.1667, 0.1667, 0.3164], ["N", 0.3333, 0.5, 0.3164], ["N", 0.5, 0.8333, 0.3164], ["N", 0.5, 0.3333, 0.3164], ["N", 0.6667, 0.6667, 0.3164], ["N", 0.8333, 1.0, 0.3164], ["N", 0.6667, 0.1667, 0.3164], ["N", 0.8333, 0.5, 0.3164], ["N", 0.0, 0.8333, 0.3164], ["N", 1.0, 0.3333, 0.3164], ["H", 0.3333, 1.0, 0.2974], ["H", 0.1667, 0.1667, 0.2974], ["H", 0.3333, 0.5, 0.2974], ["H", 0.5, 0.8333, 0.2974], ["H", 0.6667, 0.6667, 0.2974], ["H", 0.6667, 0.1667, 0.2974], ["H", 0.8333, 0.5, 0.2974], ["H", 0.0, 0.8333, 0.2974], ["H", 1.0, 0.3333, 0.2974], ["Ga", 0.989, 0.4854, 0.9996], ["Ga", 0.1703, 0.8364, 0.9996], ["Ga", 0.0054, 0.001, 0.9996], ["Ga", 0.1701, 0.3341, 0.9976], ["Ga", 0.3368, 0.6659, 0.998], ["Ga", 0.3366, 0.1709, 0.9985], ["Ga", 0.5038, 0.5179, 1.0], ["Ga", 0.6522, 0.8148, 0.0003], ["Ga", 0.4993, 0.0007, 0.9994], ["Ga", 0.6659, 0.3369, 0.0091], ["Ga", 0.8358, 0.6709, 0.9991], ["Ga", 0.8341, 0.1642, 0.0082], ["N", 0.1627, 0.6602, 0.009], ["N", 0.3364, 0.0036, 0.012], ["N", 0.169, 0.1683, 0.0119], ["N", 0.3311, 0.4999, 0.012], ["N", 0.4984, 0.8355, 0.0117], ["N", 0.5003, 0.3422, 0.011], ["N", 0.673, 0.6674, 0.0142], ["N", 0.8272, 0.9912, 0.0095], ["N", 0.6665, 0.1672, 0.0124], ["N", 0.8354, 0.5025, 0.0127], ["N", 0.0039, 0.8348, 0.0116], ["N", 0.0022, 0.3299, 0.0129], ["Ga", 0.1676, 0.6665, 0.0472], ["Ga", 0.333, 0.0005, 0.048], ["Ga", 0.1672, 0.1675, 0.0478], ["Ga", 0.3327, 0.5, 0.048], ["Ga", 0.4991, 0.8328, 0.0481], ["Ga", 0.4959, 0.3343, 0.0489], ["Ga", 0.6674, 0.6661, 0.0493], ["Ga", 0.8329, 0.9954, 0.0488], ["Ga", 0.6643, 0.1642, 0.0503], ["Ga", 0.8369, 0.504, 0.0494], ["Ga", 0.0009, 0.8335, 0.0479], ["Ga", 0.004, 0.336, 0.0493], ["N", 0.0, 0.5, 0.0601], ["N", 0.1667, 0.8333, 0.0601], ["N", 0.0, 0.0, 0.0601], ["N", 0.1667, 0.3333, 0.0601], ["N", 0.3333, 0.6667, 0.0601], ["N", 0.3333, 0.1667, 0.0601], ["N", 0.5, 0.5, 0.0601], ["N", 0.6667, 0.8333, 0.0601], ["N", 0.5, 0.0, 0.0601], ["N", 0.6667, 0.3333, 0.0601], ["N", 0.8333, 0.6667, 0.0601], ["N", 0.8333, 0.1667, 0.0601], ["Ga", 0.0, 0.5, 0.0965], ["Ga", 0.1667, 0.8333, 0.0965], ["Ga", 0.0, 0.0, 0.0965], ["Ga", 0.1667, 0.3333, 0.0965], ["Ga", 0.3333, 0.6667, 0.0965], ["Ga", 0.3333, 0.1667, 0.0965], ["Ga", 0.5, 0.5, 0.0965], ["Ga", 0.6667, 0.8333, 0.0965], ["Ga", 0.5, 0.0, 0.0965], ["Ga", 0.6667, 0.3333, 0.0965], ["Ga", 0.8333, 0.6667, 0.0965], ["Ga", 0.8333, 0.1667, 0.0965], ["N", 0.1667, 0.6667, 0.1084], ["N", 0.3333, 1.0, 0.1084], ["N", 0.1667, 0.1667, 0.1084], ["N", 0.3333, 0.5, 0.1084], ["N", 0.5, 0.8333, 0.1084], ["N", 0.5, 0.3333, 0.1084], ["N", 0.6667, 0.6667, 0.1084], ["N", 0.8333, 1.0, 0.1084], ["N", 0.6667, 0.1667, 0.1084], ["N", 0.8333, 0.5, 0.1084], ["N", 0.0, 0.8333, 0.1084], ["N", 1.0, 0.3333, 0.1084], ["Ga", 0.1667, 0.6667, 0.1447], ["Ga", 0.3333, 1.0, 0.1447], ["Ga", 0.1667, 0.1667, 0.1447], ["Ga", 0.3333, 0.5, 0.1447], ["Ga", 0.5, 0.8333, 0.1447], ["Ga", 0.5, 0.3333, 0.1447], ["Ga", 0.6667, 0.6667, 0.1447], ["Ga", 0.8333, 1.0, 0.1447], ["Ga", 0.6667, 0.1667, 0.1447], ["Ga", 0.8333, 0.5, 0.1447], ["Ga", 0.0, 0.8333, 0.1447], ["Ga", 1.0, 0.3333, 0.1447], ["N", 0.0, 0.5, 0.1566], ["N", 0.1667, 0.8333, 0.1566], ["N", 0.0, 0.0, 0.1566], ["N", 0.1667, 0.3333, 0.1566], ["N", 0.3333, 0.6667, 0.1566], ["N", 0.3333, 0.1667, 0.1566], ["N", 0.5, 0.5, 0.1566], ["N", 0.6667, 0.8333, 0.1566], ["N", 0.5, 0.0, 0.1566], ["N", 0.6667, 0.3333, 0.1566], ["N", 0.8333, 0.6667, 0.1566], ["N", 0.8333, 0.1667, 0.1566], ["Ga", 0.0, 0.5, 0.193], ["Ga", 0.1667, 0.8333, 0.193], ["Ga", 0.0, 0.0, 0.193], ["Ga", 0.1667, 0.3333, 0.193], ["Ga", 0.3333, 0.6667, 0.193], ["Ga", 0.3333, 0.1667, 0.193], ["Ga", 0.5, 0.5, 0.193], ["Ga", 0.6667, 0.8333, 0.193], ["Ga", 0.5, 0.0, 0.193], ["Ga", 0.6667, 0.3333, 0.193], ["Ga", 0.8333, 0.6667, 0.193], ["Ga", 0.8333, 0.1667, 0.193], ["N", 0.1667, 0.6667, 0.2049], ["N", 0.3333, 1.0, 0.2049], ["N", 0.1667, 0.1667, 0.2049], ["N", 0.3333, 0.5, 0.2049], ["N", 0.5, 0.8333, 0.2049], ["N", 0.5, 0.3333, 0.2049], ["N", 0.6667, 0.6667, 0.2049], ["N", 0.8333, 1.0, 0.2049], ["N", 0.6667, 0.1667, 0.2049], ["N", 0.8333, 0.5, 0.2049], ["N", 0.0, 0.8333, 0.2049], ["N", 1.0, 0.3333, 0.2049], ["H", 0.3333, 1.0, 0.2238], ["H", 0.1667, 0.1667, 0.2238], ["H", 0.3333, 0.5, 0.2238], ["H", 0.5, 0.8333, 0.2238], ["H", 0.6667, 0.6667, 0.2238], ["H", 0.6667, 0.1667, 0.2238], ["H", 0.8333, 0.5, 0.2238], ["H", 0.0, 0.8333, 0.2238], ["H", 1.0, 0.3333, 0.2238], ["O", 0.7461, 0.6263, 0.665], ["Ba", 0.496, 0.226, 0.6947], ["O", 0.6102, 0.2058, 0.6009], ["Al", 0.1413, 0.5499, 0.5787], ["N", 0.1636, 0.3229, 0.9628], ["N", 0.0993, 0.2521, 0.7483], ["Ba", 0.9379, 0.9184, 0.5751], ["Al", 0.1856, 0.1714, 0.954], ["N", 0.4123, 0.7533, 0.6756], ["Al", 0.9803, 0.3037, 0.568], ["Ba", 0.2752, 0.89, 0.5754], ["N", 0.8138, 0.6624, 0.9651], ["Al", 0.6856, 0.7524, 0.9048], ["Al", 0.8508, 0.7271, 0.6398], ["N", 0.4031, 0.6677, 0.9636], ["Ba", 0.8094, 0.1917, 0.7367], ["O", 0.8024, 0.9719, 0.7786], ["Al", 0.685, 0.6907, 0.95], ["Ba", 0.8969, 0.4594, 0.8583], ["Ba", 0.2751, 0.7446, 0.8082], ["N", 0.5151, 0.9996, 0.5582], ["Ba", 0.3293, 0.1504, 0.8902], ["O", 0.2676, 0.0445, 0.6745], ["Al", 0.0835, 0.3778, 0.7668], ["O", 0.7737, 0.872, 0.8277], ["Al", 0.3368, 0.4896, 0.7888], ["O", 0.3364, 0.9765, 0.9214], ["N", 0.7434, 0.0062, 0.6524], ["O", 0.4778, 0.4735, 0.5576], ["Ba", 0.5846, 0.6489, 0.8468], ["O", 0.6301, 0.3139, 0.553], ["Ba", 0.26, 0.1213, 0.8059], ["Ba", 0.057, 0.1513, 0.649], ["Al", 0.7604, 0.9388, 0.6229], ["O", 0.17, 0.7604, 0.7591], ["O", 0.2254, 0.0548, 0.8516], ["O", 0.7382, 0.7654, 0.6221], ["O", 0.9276, 0.6483, 0.6218], ["O", 0.1537, 0.1596, 0.9214], ["O", 0.3853, 0.3518, 0.7232], ["Ba", 0.2861, 0.2824, 0.5804], ["O", 0.1014, 0.2671, 0.5526], ["O", 0.8907, 0.5431, 0.9072], ["O", 0.2, 0.8525, 0.9651], ["O", 0.2501, 0.0954, 0.753], ["Ba", 0.826, 0.2599, 0.6216], ["Ba", 0.9908, 0.9713, 0.751], ["Al", 0.1545, 0.9064, 0.6559], ["O", 0.7212, 0.2516, 0.6705], ["Ba", 0.9432, 0.6187, 0.7827], ["N", 0.532, 0.6632, 0.9709], ["Ba", 0.7583, 0.1039, 0.8101], ["O", 0.6399, 0.2826, 0.7349], ["Al", 0.6313, 0.1806, 0.569], ["O", 0.2042, 0.9003, 0.6242], ["N", 0.1475, 0.5908, 0.7111], ["O", 0.9235, 0.3412, 0.7792], ["O", 0.8883, 0.7436, 0.7205], ["O", 0.9281, 0.0611, 0.6124], ["O", 0.3464, 0.4728, 0.6215], ["O", 0.8315, 0.7659, 0.8887], ["Al", 0.1056, 0.7108, 0.6287], ["Ba", 0.1514, 0.6119, 0.9471], ["O", 0.6299, 0.0141, 0.7021], ["O", 0.5071, 0.0265, 0.9652], ["Ba", 0.3694, 0.4648, 0.9316], ["O", 0.6314, 0.936, 0.6026], ["N", 0.4226, 0.8111, 0.7351], ["O", 0.983, 0.8871, 0.655], ["O", 0.5135, 0.9686, 0.7957], ["Al", 0.7562, 0.1154, 0.6782], ["Ba", 0.1732, 0.3681, 0.7036], ["Ba", 0.4865, 0.9772, 0.6374], ["O", 0.7407, 0.8546, 0.9328], ["Ba", 0.9916, 0.848, 0.8477], ["N", 0.3802, 0.363, 0.7795], ["N", 0.0832, 0.3816, 0.5981], ["O", 0.0118, 0.9102, 0.7988], ["Ba", 0.7972, 0.8493, 0.6906], ["N", 0.6931, 0.8399, 0.5577], ["O", 0.0256, 0.6426, 0.8296], ["Al", 0.1948, 0.4858, 0.6237], ["O", 0.1961, 0.6478, 0.6099], ["Ba", 0.5108, 0.8848, 0.9267], ["Ba", 0.497, 0.6648, 0.5843], ["Ba", 0.5562, 0.7772, 0.7708], ["N", 0.1231, 0.7272, 0.6633], ["Ba", 0.9261, 0.1708, 0.9439], ["N", 0.238, 0.5511, 0.7702], ["Al", 0.4793, 0.8483, 0.7037], ["Ba", 0.7599, 0.515, 0.5805], ["Ba", 0.1444, 0.8399, 0.7138], ["O", 0.699, 0.4958, 0.867], ["O", 0.4044, 0.6053, 0.8134], ["Ba", 0.7251, 0.4173, 0.947], ["O", 0.9411, 0.4292, 0.9665], ["Al", 0.3482, 0.0155, 0.9535], ["N", 0.1706, 0.0107, 0.5456], ["O", 0.5475, 0.7509, 0.89], ["Ba", 0.5091, 0.6099, 0.6539], ["O", 0.9188, 0.168, 0.6935], ["N", 0.6396, 0.5777, 0.9206], ["Al", 0.7625, 0.5797, 0.8956], ["N", 0.7995, 0.164, 0.5627], ["O", 0.2911, 0.6583, 0.5602], ["N", 0.9865, 0.4741, 0.5598], ["O", 0.0222, 0.0247, 0.9653], ["O", 0.8924, 0.7018, 0.5533], ["N", 0.3443, 0.1725, 0.9632], ["Al", 0.2797, 0.2704, 0.7503], ["Ba", 0.0068, 0.8487, 0.932], ["Al", 0.241, 0.6654, 0.742], ["O", 0.7441, 0.6906, 0.7836], ["Al", 0.8313, 0.8549, 0.7983], ["O", 0.1606, 0.4868, 0.6564], ["Ba", 0.4434, 0.0393, 0.756], ["Al", 0.219, 0.6453, 0.6772], ["Ba", 0.614, 0.4849, 0.7485], ["Ba", 0.8819, 0.5185, 0.686], ["Al", 0.6646, 0.9755, 0.5692]]}, "structure_after_r2scan": {"lattice_angstrom": [[9.567, 5.524, 0.0], [-9.567, 5.524, 0.0], [0.0, 0.0, 53.827]], "sites_fractional": [["Ga", 0.9953, 0.5018, 0.5243], ["Ga", 0.1629, 0.8516, 0.5198], ["Ga", 0.0205, 0.0066, 0.5184], ["Ga", 0.1569, 0.328, 0.5197], ["Ga", 0.326, 0.6661, 0.524], ["Ga", 0.3188, 0.1487, 0.5204], ["Ga", 0.491, 0.4903, 0.5231], ["Ga", 0.6695, 0.8276, 0.5234], ["Ga", 0.5033, 0.995, 0.5225], ["Ga", 0.6596, 0.3293, 0.5195], ["Ga", 0.8334, 0.6672, 0.5212], ["Ga", 0.8289, 0.1638, 0.5234], ["N", 0.1626, 0.674, 0.5119], ["N", 0.3421, 0.9975, 0.5079], ["N", 0.1717, 0.1752, 0.5063], ["N", 0.3263, 0.5, 0.511], ["N", 0.4987, 0.826, 0.5107], ["N", 0.4885, 0.3241, 0.5097], ["N", 0.6605, 0.6576, 0.5103], ["N", 0.8413, 0.0022, 0.5111], ["N", 0.6663, 0.1628, 0.5094], ["N", 0.8302, 0.498, 0.5098], ["N", 0.9933, 0.8308, 0.5067], ["N", 0.992, 0.3337, 0.5098], ["Ga", 0.1662, 0.6675, 0.4743], ["Ga", 0.3356, 0.0, 0.4724], ["Ga", 0.1677, 0.1682, 0.4713], ["Ga", 0.3329, 0.5007, 0.4739], ["Ga", 0.4994, 0.832, 0.4741], ["Ga", 0.4978, 0.3324, 0.4734], ["Ga", 0.6658, 0.6656, 0.4739], ["Ga", 0.8341, 0.0007, 0.474], ["Ga", 0.6667, 0.1656, 0.4733], ["Ga", 0.8339, 0.5002, 0.4735], ["Ga", 0.9987, 0.8323, 0.4716], ["Ga", 0.9976, 0.3331, 0.4736], ["N", 0.0, 0.5, 0.4611], ["N", 0.1667, 0.8333, 0.4611], ["N", 0.0, 0.0, 0.4611], ["N", 0.1667, 0.3333, 0.4611], ["N", 0.3333, 0.6667, 0.4611], ["N", 0.3333, 0.1667, 0.4611], ["N", 0.5, 0.5, 0.4611], ["N", 0.6667, 0.8333, 0.4611], ["N", 0.5, 0.0, 0.4611], ["N", 0.6667, 0.3333, 0.4611], ["N", 0.8333, 0.6667, 0.4611], ["N", 0.8333, 0.1667, 0.4611], ["Ga", 0.0, 0.5, 0.4247], ["Ga", 0.1667, 0.8333, 0.4247], ["Ga", 0.0, 0.0, 0.4247], ["Ga", 0.1667, 0.3333, 0.4247], ["Ga", 0.3333, 0.6667, 0.4247], ["Ga", 0.3333, 0.1667, 0.4247], ["Ga", 0.5, 0.5, 0.4247], ["Ga", 0.6667, 0.8333, 0.4247], ["Ga", 0.5, 0.0, 0.4247], ["Ga", 0.6667, 0.3333, 0.4247], ["Ga", 0.8333, 0.6667, 0.4247], ["Ga", 0.8333, 0.1667, 0.4247], ["N", 0.1667, 0.6667, 0.4129], ["N", 0.3333, 1.0, 0.4129], ["N", 0.1667, 0.1667, 0.4129], ["N", 0.3333, 0.5, 0.4129], ["N", 0.5, 0.8333, 0.4129], ["N", 0.5, 0.3333, 0.4129], ["N", 0.6667, 0.6667, 0.4129], ["N", 0.8333, 1.0, 0.4129], ["N", 0.6667, 0.1667, 0.4129], ["N", 0.8333, 0.5, 0.4129], ["N", 0.0, 0.8333, 0.4129], ["N", 1.0, 0.3333, 0.4129], ["Ga", 0.1667, 0.6667, 0.3765], ["Ga", 0.3333, 1.0, 0.3765], ["Ga", 0.1667, 0.1667, 0.3765], ["Ga", 0.3333, 0.5, 0.3765], ["Ga", 0.5, 0.8333, 0.3765], ["Ga", 0.5, 0.3333, 0.3765], ["Ga", 0.6667, 0.6667, 0.3765], ["Ga", 0.8333, 1.0, 0.3765], ["Ga", 0.6667, 0.1667, 0.3765], ["Ga", 0.8333, 0.5, 0.3765], ["Ga", 0.0, 0.8333, 0.3765], ["Ga", 1.0, 0.3333, 0.3765], ["N", 0.0, 0.5, 0.3646], ["N", 0.1667, 0.8333, 0.3646], ["N", 0.0, 0.0, 0.3646], ["N", 0.1667, 0.3333, 0.3646], ["N", 0.3333, 0.6667, 0.3646], ["N", 0.3333, 0.1667, 0.3646], ["N", 0.5, 0.5, 0.3646], ["N", 0.6667, 0.8333, 0.3646], ["N", 0.5, 0.0, 0.3646], ["N", 0.6667, 0.3333, 0.3646], ["N", 0.8333, 0.6667, 0.3646], ["N", 0.8333, 0.1667, 0.3646], ["Ga", 0.0, 0.5, 0.3283], ["Ga", 0.1667, 0.8333, 0.3283], ["Ga", 0.0, 0.0, 0.3283], ["Ga", 0.1667, 0.3333, 0.3283], ["Ga", 0.3333, 0.6667, 0.3283], ["Ga", 0.3333, 0.1667, 0.3283], ["Ga", 0.5, 0.5, 0.3283], ["Ga", 0.6667, 0.8333, 0.3283], ["Ga", 0.5, 0.0, 0.3283], ["Ga", 0.6667, 0.3333, 0.3283], ["Ga", 0.8333, 0.6667, 0.3283], ["Ga", 0.8333, 0.1667, 0.3283], ["N", 0.1667, 0.6667, 0.3164], ["N", 0.3333, 1.0, 0.3164], ["N", 0.1667, 0.1667, 0.3164], ["N", 0.3333, 0.5, 0.3164], ["N", 0.5, 0.8333, 0.3164], ["N", 0.5, 0.3333, 0.3164], ["N", 0.6667, 0.6667, 0.3164], ["N", 0.8333, 1.0, 0.3164], ["N", 0.6667, 0.1667, 0.3164], ["N", 0.8333, 0.5, 0.3164], ["N", 0.0, 0.8333, 0.3164], ["N", 1.0, 0.3333, 0.3164], ["H", 0.3333, 1.0, 0.2974], ["H", 0.1667, 0.1667, 0.2974], ["H", 0.3333, 0.5, 0.2974], ["H", 0.5, 0.8333, 0.2974], ["H", 0.6667, 0.6667, 0.2974], ["H", 0.6667, 0.1667, 0.2974], ["H", 0.8333, 0.5, 0.2974], ["H", 0.0, 0.8333, 0.2974], ["H", 1.0, 0.3333, 0.2974], ["Ga", 0.9956, 0.4897, 0.999], ["Ga", 0.1691, 0.8375, 1.0], ["Ga", 0.0042, 0.0047, 0.999], ["Ga", 0.1701, 0.3365, 0.9975], ["Ga", 0.339, 0.6681, 0.9975], ["Ga", 0.3371, 0.1709, 0.9983], ["Ga", 0.5034, 0.5186, 0.9994], ["Ga", 0.6598, 0.8215, 0.0008], ["Ga", 0.5006, 0.0019, 0.0002], ["Ga", 0.6659, 0.3348, 0.0093], ["Ga", 0.8357, 0.6721, 0.9988], ["Ga", 0.8318, 0.1632, 0.9982], ["N", 0.1663, 0.6643, 0.0093], ["N", 0.3356, 0.0034, 0.0122], ["N", 0.1706, 0.1701, 0.0117], ["N", 0.3332, 0.503, 0.0119], ["N", 0.5005, 0.8352, 0.0117], ["N", 0.5008, 0.343, 0.011], ["N", 0.6718, 0.6669, 0.0139], ["N", 0.8303, 0.9932, 0.0107], ["N", 0.6664, 0.1666, 0.0127], ["N", 0.8365, 0.5026, 0.0119], ["N", 0.0032, 0.8368, 0.0114], ["N", 0.0011, 0.33, 0.0119], ["Ga", 0.1676, 0.6664, 0.0471], ["Ga", 0.3332, 0.0006, 0.0481], ["Ga", 0.1668, 0.1675, 0.0475], ["Ga", 0.3322, 0.4999, 0.0478], ["Ga", 0.4996, 0.8327, 0.048], ["Ga", 0.496, 0.3346, 0.0486], ["Ga", 0.6674, 0.6665, 0.049], ["Ga", 0.8333, 0.9987, 0.0476], ["Ga", 0.6671, 0.1635, 0.0493], ["Ga", 0.8373, 0.504, 0.0489], ["Ga", 0.0007, 0.8348, 0.0477], ["Ga", 0.0009, 0.3325, 0.0477], ["N", 0.0, 0.5, 0.0601], ["N", 0.1667, 0.8333, 0.0601], ["N", 0.0, 0.0, 0.0601], ["N", 0.1667, 0.3333, 0.0601], ["N", 0.3333, 0.6667, 0.0601], ["N", 0.3333, 0.1667, 0.0601], ["N", 0.5, 0.5, 0.0601], ["N", 0.6667, 0.8333, 0.0601], ["N", 0.5, 0.0, 0.0601], ["N", 0.6667, 0.3333, 0.0601], ["N", 0.8333, 0.6667, 0.0601], ["N", 0.8333, 0.1667, 0.0601], ["Ga", 0.0, 0.5, 0.0965], ["Ga", 0.1667, 0.8333, 0.0965], ["Ga", 0.0, 0.0, 0.0965], ["Ga", 0.1667, 0.3333, 0.0965], ["Ga", 0.3333, 0.6667, 0.0965], ["Ga", 0.3333, 0.1667, 0.0965], ["Ga", 0.5, 0.5, 0.0965], ["Ga", 0.6667, 0.8333, 0.0965], ["Ga", 0.5, 0.0, 0.0965], ["Ga", 0.6667, 0.3333, 0.0965], ["Ga", 0.8333, 0.6667, 0.0965], ["Ga", 0.8333, 0.1667, 0.0965], ["N", 0.1667, 0.6667, 0.1084], ["N", 0.3333, 1.0, 0.1084], ["N", 0.1667, 0.1667, 0.1084], ["N", 0.3333, 0.5, 0.1084], ["N", 0.5, 0.8333, 0.1084], ["N", 0.5, 0.3333, 0.1084], ["N", 0.6667, 0.6667, 0.1084], ["N", 0.8333, 1.0, 0.1084], ["N", 0.6667, 0.1667, 0.1084], ["N", 0.8333, 0.5, 0.1084], ["N", 0.0, 0.8333, 0.1084], ["N", 1.0, 0.3333, 0.1084], ["Ga", 0.1667, 0.6667, 0.1447], ["Ga", 0.3333, 1.0, 0.1447], ["Ga", 0.1667, 0.1667, 0.1447], ["Ga", 0.3333, 0.5, 0.1447], ["Ga", 0.5, 0.8333, 0.1447], ["Ga", 0.5, 0.3333, 0.1447], ["Ga", 0.6667, 0.6667, 0.1447], ["Ga", 0.8333, 1.0, 0.1447], ["Ga", 0.6667, 0.1667, 0.1447], ["Ga", 0.8333, 0.5, 0.1447], ["Ga", 0.0, 0.8333, 0.1447], ["Ga", 1.0, 0.3333, 0.1447], ["N", 0.0, 0.5, 0.1566], ["N", 0.1667, 0.8333, 0.1566], ["N", 0.0, 0.0, 0.1566], ["N", 0.1667, 0.3333, 0.1566], ["N", 0.3333, 0.6667, 0.1566], ["N", 0.3333, 0.1667, 0.1566], ["N", 0.5, 0.5, 0.1566], ["N", 0.6667, 0.8333, 0.1566], ["N", 0.5, 0.0, 0.1566], ["N", 0.6667, 0.3333, 0.1566], ["N", 0.8333, 0.6667, 0.1566], ["N", 0.8333, 0.1667, 0.1566], ["Ga", 0.0, 0.5, 0.193], ["Ga", 0.1667, 0.8333, 0.193], ["Ga", 0.0, 0.0, 0.193], ["Ga", 0.1667, 0.3333, 0.193], ["Ga", 0.3333, 0.6667, 0.193], ["Ga", 0.3333, 0.1667, 0.193], ["Ga", 0.5, 0.5, 0.193], ["Ga", 0.6667, 0.8333, 0.193], ["Ga", 0.5, 0.0, 0.193], ["Ga", 0.6667, 0.3333, 0.193], ["Ga", 0.8333, 0.6667, 0.193], ["Ga", 0.8333, 0.1667, 0.193], ["N", 0.1667, 0.6667, 0.2049], ["N", 0.3333, 1.0, 0.2049], ["N", 0.1667, 0.1667, 0.2049], ["N", 0.3333, 0.5, 0.2049], ["N", 0.5, 0.8333, 0.2049], ["N", 0.5, 0.3333, 0.2049], ["N", 0.6667, 0.6667, 0.2049], ["N", 0.8333, 1.0, 0.2049], ["N", 0.6667, 0.1667, 0.2049], ["N", 0.8333, 0.5, 0.2049], ["N", 0.0, 0.8333, 0.2049], ["N", 1.0, 0.3333, 0.2049], ["H", 0.3333, 1.0, 0.2238], ["H", 0.1667, 0.1667, 0.2238], ["H", 0.3333, 0.5, 0.2238], ["H", 0.5, 0.8333, 0.2238], ["H", 0.6667, 0.6667, 0.2238], ["H", 0.6667, 0.1667, 0.2238], ["H", 0.8333, 0.5, 0.2238], ["H", 0.0, 0.8333, 0.2238], ["H", 1.0, 0.3333, 0.2238], ["O", 0.7499, 0.5911, 0.6683], ["Ba", 0.4936, 0.2206, 0.6964], ["O", 0.613, 0.2018, 0.6008], ["Al", 0.1506, 0.5509, 0.5789], ["N", 0.1796, 0.3348, 0.9624], ["N", 0.1261, 0.2644, 0.7495], ["Ba", 0.9364, 0.9207, 0.5739], ["Al", 0.1914, 0.1777, 0.9536], ["N", 0.4283, 0.7257, 0.6774], ["Al", 0.9841, 0.3057, 0.5677], ["Ba", 0.282, 0.895, 0.5765], ["N", 0.8162, 0.6663, 0.9647], ["Al", 0.6725, 0.7328, 0.9029], ["Al", 0.8531, 0.7026, 0.6437], ["N", 0.4071, 0.672, 0.9626], ["Ba", 0.8095, 0.184, 0.7384], ["O", 0.8354, 0.9673, 0.7805], ["Al", 0.6833, 0.6842, 0.9489], ["Ba", 0.9405, 0.4753, 0.8643], ["Ba", 0.3258, 0.7755, 0.8192], ["N", 0.5179, 0.0002, 0.5584], ["Ba", 0.3618, 0.1601, 0.8942], ["O", 0.2542, 0.0519, 0.6758], ["Al", 0.092, 0.3766, 0.7687], ["O", 0.8183, 0.8925, 0.8304], ["Al", 0.3469, 0.51, 0.791], ["O", 0.338, 0.9664, 0.9222], ["N", 0.7585, 0.9942, 0.6556], ["O", 0.4621, 0.4616, 0.557], ["Ba", 0.6338, 0.6391, 0.8421], ["O", 0.6396, 0.3192, 0.5533], ["Ba", 0.3007, 0.1515, 0.808], ["Ba", 0.0506, 0.1341, 0.653], ["Al", 0.7669, 0.9191, 0.6259], ["O", 0.1892, 0.7778, 0.7549], ["O", 0.273, 0.0697, 0.8521], ["O", 0.735, 0.7417, 0.6273], ["O", 0.9381, 0.6321, 0.626], ["O", 0.1741, 0.1679, 0.9206], ["O", 0.4139, 0.3703, 0.7243], ["Ba", 0.2793, 0.2722, 0.5811], ["O", 0.101, 0.2638, 0.5524], ["O", 0.9184, 0.57, 0.9072], ["O", 0.1911, 0.8543, 0.9654], ["O", 0.2975, 0.1287, 0.7567], ["Ba", 0.8213, 0.23, 0.6202], ["Ba", 0.0328, 0.9872, 0.7534], ["Al", 0.16, 0.906, 0.6572], ["O", 0.6877, 0.2141, 0.6665], ["Ba", 0.9921, 0.6345, 0.7881], ["N", 0.5307, 0.662, 0.969], ["Ba", 0.7849, 0.1016, 0.8116], ["O", 0.7018, 0.327, 0.7272], ["Al", 0.633, 0.181, 0.5689], ["O", 0.2044, 0.8991, 0.6252], ["N", 0.1617, 0.5878, 0.7119], ["O", 0.9282, 0.3256, 0.7809], ["O", 0.8607, 0.7538, 0.7282], ["O", 0.9373, 0.0355, 0.6154], ["O", 0.3445, 0.4614, 0.6218], ["O", 0.8124, 0.7479, 0.8843], ["Al", 0.1204, 0.7103, 0.6304], ["Ba", 0.1655, 0.642, 0.9432], ["O", 0.6188, 0.0034, 0.7028], ["O", 0.4973, 0.0154, 0.9662], ["Ba", 0.3703, 0.4742, 0.9287], ["O", 0.6475, 0.9339, 0.6048], ["N", 0.4431, 0.7878, 0.7372], ["O", 0.9793, 0.8616, 0.6595], ["O", 0.5401, 0.9684, 0.7945], ["Al", 0.747, 0.1039, 0.6791], ["Ba", 0.1854, 0.3669, 0.7049], ["Ba", 0.4881, 0.9581, 0.6401], ["O", 0.7404, 0.8397, 0.93], ["Ba", 0.032, 0.8688, 0.8517], ["N", 0.4084, 0.3987, 0.7808], ["N", 0.0834, 0.38, 0.5981], ["O", 0.0552, 0.9238, 0.8011], ["Ba", 0.7674, 0.8116, 0.691], ["N", 0.689, 0.8391, 0.5577], ["O", 0.067, 0.6626, 0.8341], ["Al", 0.1954, 0.4788, 0.624], ["O", 0.2079, 0.6476, 0.6106], ["Ba", 0.5392, 0.9003, 0.9293], ["Ba", 0.5059, 0.6551, 0.5845], ["Ba", 0.5916, 0.7735, 0.7725], ["N", 0.1579, 0.739, 0.6643], ["Ba", 0.9506, 0.2232, 0.9426], ["N", 0.2308, 0.5572, 0.7742], ["Al", 0.483, 0.8276, 0.7053], ["Ba", 0.7867, 0.5094, 0.5824], ["Ba", 0.0974, 0.7925, 0.7116], ["O", 0.7178, 0.4737, 0.8678], ["O", 0.4317, 0.6264, 0.815], ["Ba", 0.7364, 0.4242, 0.9487], ["O", 0.9663, 0.4582, 0.9648], ["Al", 0.345, 0.0109, 0.954], ["N", 0.1737, 0.0083, 0.5454], ["O", 0.5233, 0.7247, 0.8918], ["Ba", 0.5009, 0.5597, 0.6559], ["O", 0.9109, 0.2046, 0.6945], ["N", 0.6425, 0.5655, 0.9194], ["Al", 0.77, 0.574, 0.8952], ["N", 0.8022, 0.1639, 0.5634], ["O", 0.3, 0.6596, 0.5605], ["N", 0.9968, 0.478, 0.5594], ["O", 0.0265, 0.0349, 0.9648], ["O", 0.8767, 0.6959, 0.5543], ["N", 0.3461, 0.1708, 0.9631], ["Al", 0.3142, 0.297, 0.7524], ["Ba", 0.0017, 0.8609, 0.932], ["Al", 0.2538, 0.6643, 0.7431], ["O", 0.7799, 0.6861, 0.793], ["Al", 0.8735, 0.864, 0.8017], ["O", 0.1597, 0.4804, 0.6568], ["Ba", 0.4366, 0.0061, 0.7558], ["Al", 0.2336, 0.6391, 0.678], ["Ba", 0.6596, 0.5058, 0.7481], ["Ba", 0.8804, 0.4543, 0.6831], ["Al", 0.665, 0.9742, 0.5703]]}, "definitions": "The barrier for holes is the channel's valence edge less the insulator's, and that for electrons is the insulator's conduction edge less the channel's. By our own rule, the glass's valence edge passes over one filled level for every 20 anions, which in oxides usually puts it 0.2 to 0.7 eV under the highest, and with nitrogen can put it further. Its conduction edge passes over up to as many empty levels that are spread over fewer than ten atoms.", "run_times": ["r²SCAN and HSE06 on the channel's crystal (4 atoms): 11 s on 16 vCPUs (Intel Xeon).", "melt, quench and vibrations of the glass with PET-MAD, 6 runs (102 atoms): 1,482 to 1,594 s each on 4 vCPUs (AMD EPYC).", "r²SCAN relaxation of the glass in the DFT code, 6 runs (102 atoms): 341 to 949 s each on 16 vCPUs (Intel Xeon).", "levels of the glass in the DFT code, once with HSE06 and twice with dielectric-dependent PBE0, 6 runs (102 atoms): 366 to 526 s each on 16 vCPUs (Intel Xeon).", "melt and quench of the insulator on the channel with PET-MAD, 10 runs (288 atoms): 949 to 1,962 s each on 16 vCPUs (AMD EPYC, Intel Xeon).", "r²SCAN relaxation of the stack in the DFT code, 10 runs (378 atoms): 636 to 1,596 s each on 16 vCPUs (Intel Xeon)."]}